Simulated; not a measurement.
{"formula": "GaTaO4", "space_group": "P2/c", "property": "point defect", "of": {"defect": "Si on Ga's site"}, "method": {"name": "r²SCAN supercell at one k-point, searched from several starting structures in PBEsol, corrected for its size, and set against HSE06's band edges, with the energies of the states that are stable or nearly so from a larger supercell of 192 atoms", "program": "VASP 6.6.1, with our DFT code for the band edges and the permittivity, and pydefect 0.10.1 for the correction", "known_error": "Twenty donors' levels were 0.15 eV from measured ones on average, but the seven deeper than 0.1 eV were 0.4 off and the worst 1.4; formation energies were 0.5 eV off for Schottky and Frenkel pairs, nearly all in halides, and a like calculation of neutral oxygen vacancies was 0.8 eV off; those tests had no larger supercell."}, "notes": ["Charges from +1 to −1 were calculated, in a supercell of 96 atoms whose images lie 10.7 Å apart. There, at one mean-value k-point, away from Γ, VASP relaxed 15 defect structures with PBEsol, and then, with r²SCAN, the best at each charge that the defect held. A relaxation stops, often at its first step in the second functional, once it is predicted to gain under 4 meV more in the first or 8 meV in the second, and that gain is counted. One that runs out of steps may have up to 50 meV left. The size correction (after Kumagai and Oba) uses a static permittivity of 19 to 26 by axis.", "The remaining notes are on the crystal's structure and ground state.", "In a wide-gap oxide of Ti, V, Nb, Ta, Mo or W, the gap in r²SCAN is typically 0 to 15% below the measured edge of absorption, by our tests."], "caution": "Some of these results are doubtful; see the notes after them.", "values": {"host_band_gap_eV": 5.14, "stable_charges": [1, 0, -1], "transition_levels": [{"charges": "+1/0", "above_valence_band_eV": 4.49, "below_conduction_band_eV": 0.65, "kind": "electron localised at the defect"}, {"charges": "0/-1", "above_valence_band_eV": null, "below_conduction_band_eV": null}], "formation_energy_with_fermi_level_at_valence_band_top_eV": {"+1": -2.67, "0": 1.82, "-1": 6.81}, "formation_energy_with_fermi_level_in_mid_gap_eV": -0.1, "growth_for_these_energies": {"favours_the_defect": "most", "chemical_potentials_from_elements_at_0_K_eV": {"Si": -1.99, "Ga": 0.0}, "in_equilibrium_with": ["elemental Ga", "solid Ta₂O₅ (structure by analogy)", "solid SiO₂ from the Materials Project"]}, "unpaired_electrons": {"+1": 0, "0": 1, "-1": 0}, "capture_of_a_carrier": {"charge_before": 0, "captures": "hole", "zero_phonon_line_eV": 4.49, "relaxation_energy_eV": 1.11, "mean_phonon_energy_meV": 67, "huang_rhys_factor": 16.7, "classical_barrier_to_nonradiative_capture_eV": 2.56, "emission_peak_if_radiative_eV": 3.38, "emission_width_at_300_K_eV": 0.69}}, "structure": {"cell": {"a": 4.595, "b": 5.574, "c": 4.966, "beta": 90.53}, "sites": [["Ga", "2e", 0, 0.1617, 0.25], ["Ta", "2f", 0.5, 0.6797, 0.25], ["O", "4g", 0.229, 0.1139, 0.9206], ["O", "4g", 0.2718, 0.386, 0.4194]], "relaxed_in": "r²SCAN", "starting_structure": "a calculated one from the Materials Cloud three-dimensional crystals database, as copied in the data set Massive Atomic Diversity"}, "ground_state": {"method": "r²SCAN", "program": "our DFT code", "energy_above_hull_meV_per_atom": 0, "magnetic_order": "none"}, "notes_on_the_results": {"notes": ["Aligned by the mean electrostatic potential, HSE06's valence-band top lies 0.75 eV below r²SCAN's, and its conduction-band bottom 0.32 eV above r²SCAN's, whose gap is 4.07 eV with the supercell's settings. These values leave out spin–orbit coupling, which hardly changes the ground state's gap. Unless it is said below, a deep level stays put while those edges move, so its depth changes by that edge's shift.", "With r²SCAN, VASP also relaxed the states that are stable or nearly so in a larger supercell, of 192 atoms whose images lie 13.5 Å apart, and corrected them likewise. That changed their energies by −0.02 eV at +1, 0.00 eV at 0, 0.00 eV at 0 with the electron trapped and +0.04 eV at −1. The results include those changes, while the structures, the relaxation that follows a capture and any other state's energy are the first cell's. Counting from the valence-band top, the first cell alone gave (+1/0) at 4.48 eV; (0/−1) unsettled at 4.95 eV.", "At the level (+1/0) the electron is localised on a pair of Ta that were 3.20 Å apart. Its energy is taken from the orbital that it fills, in the distorted cell with that orbital empty, since r²SCAN would spread it out, and moves with the conduction-band bottom from r²SCAN to HSE06. The level (0/−1) isn't settled, since if the localised electron comes out too deep, it comes out too near the conduction band. The crossing (+1/−1) doesn't depend on that, and lies 4.74 eV above the valence-band top.", "At a charge of +1, it has 6 O at 1.80 to 1.88 Å, where Ga had 6 O at 1.95 to 2.04 Å. At a charge of −1, it has 6 O at 1.73 to 1.89 Å, where Ga had 6 O at 1.95 to 2.04 Å. At a charge of 0 the defect has the localised electron. It is shared by two Ta, which close from 3.20 to 2.96 Å and hold 40% and 29% of its orbital.", "At a charge of 0 the defect can capture a hole from the valence-band top, which frees 4.49 eV. The atoms then move, by 3.1 amu^½ Å in mass-weighted distance, and give 1.11 eV to phonons, so the emission peaks at 3.38 eV. Of that relaxation, 0.30 eV is the correction for the cell's size, mostly for the ions' polarisation beyond it. The motion and its forces are only those within the cell. By the forces that set off that motion, the phonons' mean energy is 67 meV, and so the Huang–Rhys factor is 17. That makes the band 0.64 eV wide at half its height in the cold, and 0.69 eV at 300 K. The two states' parabolas cross 2.6 eV up, which is the classical barrier to capture without light. Any error in HSE06's gap passes into these energies. Stiff modes rule the phonons' mean energy, so the Huang–Rhys factor is a lower bound. The hole is taken from its band's edge, though by this method it first traps itself in this crystal, by 0.68 eV, which would lower the zero-phonon line by as much. In our tests in GaN, this method's emission peaks were 0.15 to 0.9 eV too low.", "By this method an electron also traps itself in the perfect crystal, by 0.27 eV, so no more than the rest of its depth binds it to the defect.", "These numbers aren't settled, and are only for information. Counted from the valence-band top, the runs put the level (0/−1) at 4.99 eV.", "O₂ is taken as no richer than at 1000 K and 1 bar, and all else is at 0 K. With the Fermi level less than 2.67 eV above the valence-band top its energy is below zero, so it would form until it had pushed the Fermi level back.", "The charge 0 is stable by only 0.25 eV, which is within this method's error, so it may not be stable at all. Only the nearest neighbours are listed, so longer bonds may be left out. In such a compound of Ta, HSE06's gap may be too wide as well as too narrow, and the levels' depths err with it. The edges' error also passes into the formation energies of charged states, and of those with a shallow or localised carrier."]}, "run_times": {"this_property": ["Our DFT code, r²SCAN single point (12 atoms, 72 k-points): 7 s on 4 vCPUs (Intel Xeon 6975P-C).", "Our DFT code, HSE06 single point with band energies (12 atoms, 48 k-points, bands at 11 k-points): 92 s on 16 vCPUs (AMD EPYC).", "Our DFT code, r²SCAN single point with band energies (12 atoms, 160 k-points, bands at 4 k-points): 10 s on 4 vCPUs (AMD EPYC).", "Our DFT code, r²SCAN DFPT Γ-point phonons, permittivity and Born charges with their ground state (12 atoms, 72 k-points, further k-points of its own for the field's response): 22 s on 16 vCPUs (AMD EPYC).", "pydefect, finite-size charge corrections, 25 runs: 2 to 5 s each on 4 vCPUs, summing to 66 s.", "Its runs, timed or not, include those on the perfect crystal, and any on an element, but not those behind its hull of competing phases."]}}